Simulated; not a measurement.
{"formula": "La2Zr2O7", "space_group": "C2/m", "property": "point defect", "of": {"defect": "Hf on La's site"}, "method": {"name": "HSE06 supercell at one k-point, with the atoms held where r²SCAN left them after a search in PBEsol, and corrected for its size", "program": "VASP 6.6.1, with our DFT code for the band gap and the permittivities, and pydefect 0.10.1 for the correction"}, "notes": ["Charges from +1 to −3 were calculated, in a supercell of 55 atoms whose images lie 9.9 Å apart. There, at one mean-value k-point, away from Γ, VASP relaxed 20 defect structures with PBEsol, and then, with r²SCAN, the best at each charge that the defect held. A relaxation stops, often at its first step in the second functional, once it is predicted to gain under 4 meV more in the first or 8 meV in the second, and that gain is counted. One that runs out of steps may have up to 50 meV left. The size correction (after Kumagai and Oba) uses a static permittivity of 10.1 to 15.3 by axis.", "VASP then ran HSE06 on five of the defect's structures and on the perfect cell, with the atoms held. Those are the states that were stable in r²SCAN or might become so, with any other spin that lay lowest in PBEsol but that neither of the two could hold, and the hybrid hasn't tested any other charge. The valence-band top is the perfect cell's highest level, moved by r²SCAN's step from its k-point to the true top, and the gap of 5.6 eV is HSE06's by our DFT code.", "Where Hf has a partly filled d or f shell, its levels are less sure, since its structures and spins come from semilocal functionals, and a hybrid too can misplace such a shell. Much of the conduction-band bottom lies on La, whose 4f levels r²SCAN misplaces, so the defect's levels are less sure than usual.", "Only the nearest neighbours are listed, so longer bonds may be left out.", "The remaining notes are on the crystal's structure and ground state.", "The gap in r²SCAN is typically 20 to 30% too narrow, by our tests."], "caution": "Some of these results are doubtful; see the notes after them.", "structure": {"cell": {"a": 7.189, "b": 10.04, "c": 5.651, "beta": 100.51}, "sites": [["La", "4g", 0, 0.3072, 0], ["Zr", "4i", 0.2531, 0, 0.4023], ["O", "2c", 0, 0, 0.5], ["O", "4i", 0.4412, 0, 0.7195], ["O", "8j", 0.2327, 0.1642, 0.2057]], "relaxed_in": "r²SCAN", "starting_structure": "a calculated one from the Alexandria database"}, "values": {"host_band_gap_eV": 5.64, "stable_charges": null, "transition_levels": [{"charges": "+1/-1", "above_valence_band_eV": null, "below_conduction_band_eV": null}]}, "ground_state": {"method": "r²SCAN", "program": "our DFT code", "energy_above_hull_meV_per_atom": 156, "magnetic_order": "none"}, "notes_on_the_results": {"notes": ["As the Fermi level rises through the gap, the defect's charge seems to go from +1 to −1. (+1/−1) isn't settled: at a charge of 0, the study in r²SCAN, with self-interaction taken out, traps its electron, and the hybrid binds it less than that study does, and by under 0.6 eV if at all, on a structure from that study. Whatever that state's energy, the charges +1 and −1 cross 5.51 eV above the valence-band top and 0.13 eV below the conduction-band bottom, so the donor level is at least that deep. The charge of −1 may not be stable at all, since the state at a charge of 0 may lie lower.", "Counting from the valence-band top, the study from r²SCAN's energies, in the same gap, has (+1/0) at 5.09 eV; (0/−1) unsettled at 5.63 eV. That study's energy at a charge of 0 isn't plain r²SCAN's, whose self-interaction tends to spread a carrier. The trapped electron's energy is taken from its orbital, as calculated in the same structure without that carrier.", "At a charge of +1, it has 6 O at 2.07 to 2.19 Å, where La had 6 O at 2.35 to 2.49 Å. At a charge of −1, it has 6 O at 2.07 to 2.20 Å, where La had 6 O at 2.35 to 2.49 Å, and one O atom has moved 0.9 Å away from the defect's site.", "With self-interaction taken out, the study in r²SCAN traps an electron 0.55 eV from the conduction-band bottom, at a charge of 0. Methods can differ by half an eV or more on such a carrier, even on one structure.", "These further numbers aren't settled. A state at a charge of 0 isn't counted, since a carrier is bound less than in r²SCAN with its self-interaction taken out. If it is counted, then by HSE06's own states, at +1, 0, −1 and −2, the metastable (+1/0) lies 0.10 eV below the conduction-band bottom.", "HSE06 often makes so wide a gap too narrow, by a few tenths of an eV or, in the widest, by over 2 eV, so levels may lie further from one edge or both than is given, and one just inside the true gap may be missed.", "The remaining notes are on the crystal's structure and ground state.", "The crystal lies 156 meV per atom above another structure of this formula, a measured one (COD 2002248) in space group Fd-3m."], "on_the_method": {"known_error": "Twenty donors' levels were 0.13 eV from measured ones on average, but the eight deeper than 0.1 eV were 0.3 off and the worst 1.2."}}, "run_times": {"this_property": ["Our DFT code, r²SCAN single point (11 atoms, 48 k-points): 8 s on 4 vCPUs (AMD EPYC).", "Our DFT code, HSE06 single point with band energies (11 atoms, 30 k-points, bands at 3 k-points): 62 s on 16 vCPUs (AMD EPYC).", "Our DFT code, r²SCAN single point with band energies (11 atoms, 80 k-points, bands at 4 k-points): 9 s on 4 vCPUs (AMD EPYC).", "Our DFT code, r²SCAN DFPT Γ-point phonons, permittivity and Born charges with their ground state (11 atoms, 48 k-points, further k-points of its own for the field's response): 24 s on 16 vCPUs (AMD EPYC).", "pydefect, finite-size charge corrections, 32 runs: 2 to 3 s each on 4 vCPUs (AMD EPYC), summing to 79 s.", "Its runs, timed or not, include those on the perfect crystal, and the semilocal search for the defect's structures."]}}